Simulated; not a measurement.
{"material": "amorphous Al₀.₉Ti₀.₁O₁.₁₃N₀.₂₈ on GaN", "family": "amorphous insulators on GaN and silicon carbide", "design": {"channel": "GaN", "host": "Al", "guest": "Ti", "share": 0.1, "nitrogen": 0.2}, "what": "one cell of amorphous Al₀.₉Ti₀.₁O₁.₁₃N₀.₂₈", "formula": "Al46Ti5N14O58", "method": "Quenched from the melt with the learned potential PET-MAD, which also gave the vibrations, and relaxed with its cell in r²SCAN (our DFT code). The gap with vibrations is from one snapshot, so its difference from the gap at rest is noisy. A gap is at Γ. It passes over one filled level for every 20 anions, and up to as many empty ones that are spread over fewer than ten atoms. The optical permittivity is from r²SCAN in VASP.", "check_against_measurements": {"summary": "Barriers for holes were compared with 18 photoemission values from three groups, mostly of simple oxides on GaN. A change of insulator within one group's values was 0.63 eV off, against 1.03 eV for predicting no change, but among the metal oxides alone it was hardly better than predicting no change. Barriers for electrons failed the same check (1.6 eV off, no better than no change), and oxynitrides, the interface's own dipole and the other properties are unchecked.", "properties": {"barrier for holes": {"bar": "missed, with an error in a change of 0.63 eV, where 0.5 was allowed and predicting no change gives 1.03", "least_change_taken_as_resolved": "0.65 eV"}}, "failed": {"barrier for electrons": "an error in a change of 1.63 eV, against a bar of 0.50 and 1.60 for predicting no change"}}, "known_limit": "Against 12 measured cases on GaN and SiC, ten of this method's conduction edges were within about 0.8 eV, as often high as low. MgO's was about 3 eV too low, and that of an oxide of Al and Ti 1.5 eV too high. So a change in the barrier for electrons between insulators was no better than predicting none.", "caveats": ["By our own rule, a cell is partly crystallised if its cations' strongest Bragg peak is over half a perfect crystal's. Glassy ones have 0.15 to 0.4 of it, and some lie between.", "The hybrid's gaps of these glasses can miss those of real films by about 2 eV either way. Silica's is 9.9 eV against a measured 8.9 (Afanas'ev and Stesmans, 2000), and MgO's barriers on GaN are 2.3 eV for holes and 0.1 for electrons, against a measured 1.2 and 2.8 (Supardan and colleagues, 2019)."], "quench_ps": 14.4, "partly_crystallised": false, "gap_ev": {"r2scan": 3.567, "hse06": 4.77, "dielectric_dependent_pbe0": 6.115, "dielectric_dependent_pbe0_with_vibrations": 5.684}, "cations": {"Al": {"anions_around": 4.37, "median_bond_angstrom": 1.821}, "Ti": {"anions_around": 5.2, "median_bond_angstrom": 1.971}}, "largest_force_left_ev_angstrom": 0.024, "structure_from_learned_potential": {"lattice_angstrom": [[11.358, 0.0, 0.0], [0.0, 11.358, 0.0], [0.0, 0.0, 11.358]], "sites_fractional": [["O", 0.4247, 0.8559, 0.4514], ["Ti", 0.1236, 0.3734, 0.5424], ["O", 0.3561, 0.1539, 0.796], ["Al", 0.4792, 0.9844, 0.5173], ["Al", 0.2026, 0.636, 0.6399], ["Al", 0.8296, 0.7999, 0.6233], ["Al", 0.9333, 0.2993, 0.3707], ["O", 0.7325, 0.0972, 0.1633], ["N", 0.5858, 0.073, 0.4143], ["O", 0.0024, 0.2411, 0.498], ["Al", 0.5991, 0.7461, 0.1564], ["Al", 0.4102, 0.5372, 0.2345], ["Al", 0.8156, 0.5475, 0.3651], ["Al", 0.7964, 0.1032, 0.0139], ["O", 0.0836, 0.9413, 0.9407], ["O", 0.1988, 0.0348, 0.155], ["Al", 0.8512, 0.496, 0.6675], ["O", 0.7752, 0.2707, 0.402], ["Al", 0.6615, 0.6102, 0.5812], ["O", 0.3172, 0.4011, 0.2312], ["O", 0.1228, 0.3602, 0.3612], ["Al", 0.0784, 0.0745, 0.0387], ["Al", 0.4653, 0.4409, 0.9818], ["Ti", 0.4259, 0.4376, 0.5419], ["Al", 0.2085, 0.8634, 0.8734], ["Al", 0.4605, 0.1914, 0.4355], ["Al", 0.6712, 0.3841, 0.4199], ["Al", 0.109, 0.877, 0.6359], ["O", 0.6015, 0.2055, 0.7287], ["O", 0.6946, 0.4766, 0.2939], ["O", 0.5532, 0.3422, 0.9005], ["O", 0.158, 0.1649, 0.9356], ["Al", 0.1035, 0.915, 0.2087], ["O", 0.5251, 0.4694, 0.1237], ["O", 0.3787, 0.1685, 0.0612], ["N", 0.3045, 0.5893, 0.1151], ["O", 0.8218, 0.9581, 0.9745], ["Al", 0.0453, 0.4624, 0.7868], ["O", 0.0197, 0.3587, 0.8956], ["O", 0.0229, 0.9963, 0.559], ["N", 0.3992, 0.3731, 0.7089], ["O", 0.7979, 0.6506, 0.6424], ["Al", 0.943, 0.9433, 0.4356], ["Al", 0.2381, 0.4388, 0.0946], ["Al", 0.2715, 0.3162, 0.3502], ["Al", 0.5732, 0.368, 0.7347], ["O", 0.1444, 0.5308, 0.5365], ["Al", 0.993, 0.7195, 0.8009], ["O", 0.2153, 0.9554, 0.7176], ["O", 0.9419, 0.1744, 0.0151], ["O", 0.9348, 0.4556, 0.3488], ["O", 0.1612, 0.2649, 0.6998], ["O", 0.6361, 0.6977, 0.4527], ["O", 0.7366, 0.1888, 0.9042], ["Al", 0.401, 0.8355, 0.2177], ["O", 0.1851, 0.5232, 0.7652], ["Al", 0.6113, 0.0078, 0.2543], ["Al", 0.5954, 0.8565, 0.7326], ["Al", 0.9605, 0.8761, 0.0275], ["O", 0.9449, 0.5765, 0.789], ["O", 0.9475, 0.1647, 0.7516], ["O", 0.0548, 0.8756, 0.3554], ["N", 0.5284, 0.3326, 0.4603], ["O", 0.3558, 0.6338, 0.6256], ["O", 0.1276, 0.6291, 0.2896], ["Al", 0.3729, 0.681, 0.9969], ["O", 0.7586, 0.493, 0.5048], ["O", 0.969, 0.8129, 0.6777], ["O", 0.9023, 0.7734, 0.9134], ["N", 0.0783, 0.4336, 0.1258], ["O", 0.8592, 0.0575, 0.3729], ["O", 0.2348, 0.7565, 0.9861], ["Al", 0.3154, 0.4596, 0.8187], ["O", 0.612, 0.8363, 0.8853], ["N", 0.427, 0.5769, 0.878], ["O", 0.9412, 0.2413, 0.2281], ["Al", 0.0711, 0.4853, 0.2783], ["Al", 0.183, 0.6979, 0.1345], ["O", 0.3479, 0.181, 0.3206], ["O", 0.7491, 0.8822, 0.7254], ["Al", 0.3169, 0.2418, 0.6587], ["O", 0.4944, 0.9541, 0.6727], ["O", 0.4502, 0.988, 0.2212], ["N", 0.4774, 0.6964, 0.2704], ["O", 0.8516, 0.6868, 0.3356], ["Ti", 0.4695, 0.6992, 0.4298], ["Al", 0.4945, 0.9144, 0.9613], ["Al", 0.4735, 0.6131, 0.7251], ["O", 0.8186, 0.8611, 0.4829], ["Al", 0.8816, 0.0969, 0.2228], ["Al", 0.58, 0.1861, 0.8857], ["Al", 0.341, 0.0973, 0.1859], ["Al", 0.7405, 0.785, 0.3631], ["N", 0.2874, 0.3259, 0.5122], ["O", 0.1468, 0.7492, 0.7675], ["N", 0.9763, 0.9941, 0.1478], ["Al", 0.7685, 0.8525, 0.8817], ["Al", 0.9586, 0.1343, 0.6005], ["O", 0.2434, 0.8163, 0.2501], ["N", 0.6691, 0.8617, 0.2466], ["Al", 0.7365, 0.1281, 0.4538], ["N", 0.3091, 0.3781, 0.9598], ["N", 0.753, 0.3802, 0.7275], ["O", 0.1648, 0.7649, 0.5348], ["Ti", 0.7722, 0.2261, 0.7416], ["O", 0.0539, 0.785, 0.1221], ["Al", 0.0675, 0.2275, 0.8246], ["Al", 0.6853, 0.4947, 0.1371], ["O", 0.5534, 0.0527, 0.9492], ["O", 0.5718, 0.7221, 0.6715], ["O", 0.4027, 0.5426, 0.4041], ["Al", 0.3604, 0.0071, 0.7453], ["O", 0.9857, 0.4147, 0.6496], ["O", 0.8001, 0.1287, 0.5938], ["Al", 0.3065, 0.2153, 0.9385], ["Al", 0.149, 0.7523, 0.3802], ["Ti", 0.9513, 0.3426, 0.0689], ["O", 0.8104, 0.4122, 0.0837], ["N", 0.5595, 0.5036, 0.639], ["O", 0.69, 0.641, 0.0989], ["O", 0.3896, 0.1128, 0.5585], ["O", 0.3645, 0.9131, 0.8714], ["N", 0.4653, 0.8002, 0.0688]]}, "structure_after_r2scan": {"lattice_angstrom": [[11.293, -0.164, 0.186], [-0.164, 11.591, 0.053], [0.186, 0.053, 11.093]], "sites_fractional": [["O", 0.428, 0.8496, 0.4173], ["Ti", 0.1165, 0.3775, 0.5407], ["O", 0.3407, 0.1585, 0.7782], ["Al", 0.4842, 0.9665, 0.501], ["Al", 0.2083, 0.6435, 0.6405], ["Al", 0.836, 0.7899, 0.6175], ["Al", 0.9298, 0.2967, 0.3743], ["O", 0.7312, 0.09, 0.1701], ["N", 0.5885, 0.0664, 0.4105], ["O", 0.9986, 0.2359, 0.5006], ["Al", 0.5974, 0.7427, 0.1516], ["Al", 0.4059, 0.5346, 0.2335], ["Al", 0.8146, 0.5412, 0.3619], ["Al", 0.7395, 0.075, 0.0111], ["O", 0.093, 0.9478, 0.9362], ["O", 0.2136, 0.0434, 0.1455], ["Al", 0.8473, 0.4951, 0.672], ["O", 0.7721, 0.2678, 0.4072], ["Al", 0.6631, 0.6043, 0.5782], ["O", 0.3124, 0.4003, 0.2286], ["O", 0.1247, 0.3646, 0.3634], ["Al", 0.086, 0.0787, 0.0362], ["Al", 0.4612, 0.4512, 0.9843], ["Ti", 0.4281, 0.423, 0.542], ["Al", 0.2189, 0.8724, 0.8671], ["Al", 0.4568, 0.1755, 0.4369], ["Al", 0.6692, 0.3771, 0.4248], ["Al", 0.1111, 0.8753, 0.6346], ["O", 0.5865, 0.2026, 0.7566], ["O", 0.6906, 0.4706, 0.2956], ["O", 0.5499, 0.3522, 0.9103], ["O", 0.165, 0.1739, 0.9343], ["Al", 0.114, 0.9214, 0.2054], ["O", 0.5218, 0.4729, 0.127], ["O", 0.4125, 0.172, 0.0284], ["N", 0.2999, 0.592, 0.1154], ["O", 0.8238, 0.9572, 0.9732], ["Al", 0.0497, 0.4541, 0.777], ["O", 0.0047, 0.3716, 0.9025], ["O", 0.0154, 0.9968, 0.5673], ["N", 0.3903, 0.3787, 0.717], ["O", 0.8002, 0.6438, 0.6393], ["Al", 0.9439, 0.949, 0.4346], ["Al", 0.2312, 0.4447, 0.0959], ["Al", 0.2712, 0.3091, 0.349], ["Al", 0.5656, 0.3661, 0.7425], ["O", 0.1604, 0.5279, 0.5411], ["Al", 0.9976, 0.7113, 0.8019], ["O", 0.2233, 0.9507, 0.7101], ["O", 0.9628, 0.1823, 0.008], ["O", 0.934, 0.4515, 0.3564], ["O", 0.1406, 0.3008, 0.7213], ["O", 0.6334, 0.6913, 0.4486], ["O", 0.731, 0.2021, 0.9274], ["Al", 0.4105, 0.8391, 0.2383], ["O", 0.1851, 0.535, 0.7714], ["Al", 0.6163, 0.0014, 0.2553], ["Al", 0.603, 0.8518, 0.727], ["Al", 0.9674, 0.8814, 0.0259], ["O", 0.9485, 0.5701, 0.7863], ["O", 0.9349, 0.1722, 0.7595], ["O", 0.0607, 0.8839, 0.3575], ["N", 0.5271, 0.3143, 0.4702], ["O", 0.3629, 0.6527, 0.6191], ["O", 0.1239, 0.6339, 0.2934], ["Al", 0.3752, 0.6862, 0.9976], ["O", 0.7544, 0.4885, 0.5058], ["O", 0.9743, 0.7994, 0.672], ["O", 0.9076, 0.7752, 0.9141], ["N", 0.0721, 0.4397, 0.1286], ["O", 0.8598, 0.059, 0.3725], ["O", 0.2437, 0.7646, 0.981], ["Al", 0.3094, 0.4689, 0.8255], ["O", 0.6156, 0.8419, 0.8839], ["N", 0.4268, 0.5813, 0.8786], ["O", 0.9381, 0.2428, 0.2276], ["Al", 0.0707, 0.4899, 0.2835], ["Al", 0.1849, 0.7051, 0.1332], ["O", 0.3565, 0.1841, 0.3082], ["O", 0.7594, 0.8753, 0.7202], ["Al", 0.2885, 0.2632, 0.6749], ["O", 0.5043, 0.9398, 0.6575], ["O", 0.4584, 0.9938, 0.2114], ["N", 0.4731, 0.685, 0.2692], ["O", 0.8498, 0.6782, 0.3253], ["Ti", 0.4666, 0.6855, 0.4299], ["Al", 0.4985, 0.9162, 0.9631], ["Al", 0.4729, 0.6137, 0.7209], ["O", 0.8231, 0.8527, 0.4751], ["Al", 0.8854, 0.0989, 0.2137], ["Al", 0.5657, 0.1959, 0.923], ["Al", 0.3594, 0.1025, 0.1686], ["Al", 0.7439, 0.7777, 0.3558], ["N", 0.2807, 0.3086, 0.5156], ["O", 0.1511, 0.7525, 0.7667], ["N", 0.9852, 0.997, 0.148], ["Al", 0.7753, 0.8492, 0.8794], ["Al", 0.9484, 0.1317, 0.6086], ["O", 0.2469, 0.8198, 0.2488], ["N", 0.6643, 0.8554, 0.2458], ["Al", 0.7352, 0.125, 0.4561], ["N", 0.3067, 0.3814, 0.9647], ["N", 0.7433, 0.3761, 0.7289], ["O", 0.1691, 0.7655, 0.5318], ["Ti", 0.7585, 0.2256, 0.7541], ["O", 0.0593, 0.793, 0.1219], ["Al", 0.0379, 0.2298, 0.8605], ["Al", 0.6832, 0.4969, 0.1365], ["O", 0.5859, 0.0456, 0.9759], ["O", 0.5842, 0.7149, 0.6757], ["O", 0.4083, 0.5266, 0.4061], ["Al", 0.3675, 0.0186, 0.716], ["O", 0.9777, 0.4197, 0.6376], ["O", 0.7884, 0.1249, 0.6025], ["Al", 0.3097, 0.2259, 0.9258], ["Al", 0.1475, 0.7592, 0.3769], ["Ti", 0.9468, 0.347, 0.0727], ["O", 0.8059, 0.4153, 0.087], ["N", 0.5531, 0.5006, 0.6361], ["O", 0.689, 0.6406, 0.0944], ["O", 0.3856, 0.0777, 0.5477], ["O", 0.3768, 0.9365, 0.8653], ["N", 0.4661, 0.8022, 0.0738]]}, "run_times": ["r²SCAN and HSE06 on the channel's crystal in our DFT code (4 atoms): 11 s on 16 vCPUs (Intel Xeon).", "melt, quench and vibrations of the glass with PET-MAD, 6 runs (123 atoms): 1,137 to 3,068 s each on 4 vCPUs (AMD EPYC, Intel Xeon).", "r²SCAN relaxation of the glass in our DFT code, 6 runs (123 atoms): 226 to 616 s each on 16 vCPUs (Intel Xeon).", "levels of the glass in our DFT code, once with HSE06 and twice with dielectric-dependent PBE0, 6 runs (123 atoms): 211 to 908 s each on 16 vCPUs (Intel Xeon).", "melt and quench of the insulator on the channel with PET-MAD, 10 runs (306 atoms): 1,052 to 1,676 s each on 16 vCPUs (AMD EPYC, Intel Xeon).", "r²SCAN relaxation of the stack in our DFT code, 10 runs (396 atoms): 310 to 916 s each on 16 vCPUs (AMD EPYC, Intel Xeon)."]}